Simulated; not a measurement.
{"formula": "ScF3", "space_group": "Pm-3m", "property": "point defect", "of": {"defect": "interstitial Cu"}, "method": {"name": "HSE06 supercell at one k-point, with the atoms held where r²SCAN left them after a search in PBEsol, and corrected for its size", "program": "VASP 6.6.1, with our DFT code for the band gap and the permittivities, and pydefect 0.10.1 for the correction"}, "notes": ["Charges from +3 to −1 were calculated, in a supercell of 48 atoms whose images lie 9.9 Å apart. There, at one mean-value k-point, away from Γ, VASP relaxed eleven defect structures with PBEsol, and then, with r²SCAN, the best at each charge that the defect held. A relaxation stops, often at its first step in the second functional, once it is predicted to gain under 4 meV more in the first or 8 meV in the second, and that gain is counted. One that runs out of steps may have up to 50 meV left. The size correction (after Kumagai and Oba) uses a static permittivity of 7.4.", "VASP then ran HSE06 on five of the defect's structures and on the perfect cell, with the atoms held. Those are the states that were stable in r²SCAN or might become so, with any other spin that lay lowest in PBEsol but that neither of the two could hold, and the hybrid hasn't tested any other charge. The valence-band top is the perfect cell's highest level, moved by r²SCAN's step from its k-point to the true top, and the gap of 8.8 eV is HSE06's by our DFT code.", "Where Cu has a partly filled d or f shell, its levels are less sure, since its structures and spins come from semilocal functionals, and a hybrid too can misplace such a shell.", "Each charge's spin was chosen at a k-point that splits degenerate levels, and in PBEsol unless another came close there, so a higher one may be the true one. Only the nearest neighbours are listed, so longer bonds may be left out.", "The remaining notes are on the crystal's structure and ground state.", "The gap of a halide in r²SCAN is typically 25 to 35% too narrow, by our tests."], "caution": "Some of these results are doubtful; see the notes after them.", "values": {"host_band_gap_eV": 8.8, "stable_charges": [2, 1, 0, -1], "transition_levels": [{"charges": "+2/+1", "above_valence_band_eV": 3.69, "below_conduction_band_eV": 5.11}, {"charges": "+1/0", "above_valence_band_eV": 7.25, "below_conduction_band_eV": 1.55}, {"charges": "0/-1", "above_valence_band_eV": 7.39, "below_conduction_band_eV": 1.4}]}, "structure": {"cell": {"a": 4.03}, "sites": [["Sc", "1a", 0, 0, 0], ["F", "3d", 0.5, 0, 0]], "relaxed_in": "r²SCAN", "starting_structure": "a calculated one from the Materials Project"}, "ground_state": {"method": "r²SCAN", "program": "our DFT code", "energy_above_hull_meV_per_atom": 0, "magnetic_order": "none"}, "notes_on_the_results": {"notes": ["As the Fermi level rises through the gap, the defect's charge goes from +2 to +1, then 0, then −1. (+2/+1) lies 3.69 eV above the valence-band top and 5.11 eV below the conduction-band bottom. (+1/0) lies 7.25 eV above the valence-band top and 1.55 eV below the conduction-band bottom. (0/−1) lies 7.39 eV above the valence-band top and 1.40 eV below the conduction-band bottom.", "Counting from the valence-band top, the study from r²SCAN's energies, in the same gap, has (+2/+1) at 3.79 eV; (+1/−1) at 7.03 eV.", "At a charge of +1, it has 6 F at 2.20 to 2.47 Å. At a charge of 0, with one unpaired electron and 72% of the atoms' spin on one Cu, it has 12 F at 2.88 to 2.94 Å and 7 Sc at 3.48 to 3.51 Å. At a charge of +2, with one unpaired electron and 83% of the atoms' spin on one Cu, it has 5 F at 1.94 to 2.26 Å. At a charge of −1, it has 4 Sc at 2.87 to 3.20 Å and 11 F at 2.92 to 3.41 Å.", "The charge 0 is stable by only 0.07 eV, which is within this method's error, so it may not be stable at all. HSE06 often makes so wide a gap too narrow, by a few tenths of an eV or, in the widest, by over 2 eV, so levels may lie further from one edge or both than is given, and one just inside the true gap may be missed.", "The remaining notes are on the crystal's structure and ground state.", "The crystal's relaxation began in space group R32 with 4 atoms in the primitive cell, and ended within 0.03 Å of the higher symmetry of space group Pm-3m."], "on_the_method": {"known_error": "This sort of defect wasn't checked systematically, but donors' levels deeper than 0.1 eV were 0.3 eV from measured ones on average, and anion vacancies' 0.5 eV."}}, "run_times": {"this_property": ["Our DFT code, r²SCAN single point (4 atoms, 128 k-points): 5 s on 4 vCPUs (AMD EPYC).", "Our DFT code, HSE06 single point with band energies (4 atoms, 5×5×5 k-mesh, bands at 1 k-point): 17 s on 16 vCPUs (AMD EPYC).", "Our DFT code, r²SCAN single point with band energies (4 atoms, 7×7×7 k-mesh, bands at 4 k-points): 3 s on 4 vCPUs (AMD EPYC).", "Our DFT code, r²SCAN DFPT Γ-point phonons, permittivity and Born charges with their ground state (4 atoms, 128 k-points, further k-points of its own for the field's response): 9 s on 4 vCPUs (AMD EPYC).", "pydefect, finite-size charge corrections, 16 runs: 2 to 3 s each on 4 vCPUs (AMD EPYC), summing to 47 s.", "Its runs, timed or not, include those on the perfect crystal, and the semilocal search for the defect's structures."]}}